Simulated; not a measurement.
{"formula": "Sr6InAl", "space_group": "I4/mmm", "property": "relaxed structure and formation energy", "method": {"name": "r²SCAN", "program": "dft", "known_error": "On alloys and other crystals with few anions or none in our tests, it missed measured formation enthalpies by 0.05 eV per atom and volumes by 1.5% on average. Its competing phases and elements may have used any of our builds. Put on one zero, their energies agreed within 0.13 meV per atom in nine of ten, but about one magnetic run in fifty ended in another state."}, "notes": ["A learned potential took the relaxation's first steps, and DFT finished it. No distortion of lower symmetry was looked for, except any that an order of spins or orbitals brings, so the crystal may be unstable against one.", "The states at the Fermi level are averaged over about 0.1 eV.", "A label such as Sr1 counts that element's sites, in the structure's order."], "structure": {"cell": {"a": 5.702, "c": 21.585}, "sites": [["Sr", "4e", 0, 0, 0.2501], ["Sr", "8g", 0, 0.5, 0.0916], ["In", "2a", 0, 0, 0], ["Al", "2b", 0, 0, 0.5]], "relaxed_in": "r²SCAN", "before_relaxation": {"source": "a calculated one from the Alexandria database", "space_group": "I4/mmm", "cell": {"a": 5.806, "c": 20.541}, "sites": [["Sr", "4e", 0, 0, 0.2504], ["Sr", "8g", 0, 0.5, 0.0935], ["In", "2a", 0, 0, 0], ["Al", "2b", 0, 0, 0.5]]}}, "values": {"formation_energy_eV_per_atom": null, "cohesive_energy_eV_per_atom": 2.28, "band_gap_eV": 0.0, "states_at_fermi_level_per_eV_per_atom": 0.42, "unenhanced_sommerfeld_coefficient_mJ_per_K2_per_mol_of_atoms": 0.98, "density_g_per_cm3": 3.16, "volume_Å3_per_atom": 43.86, "magnetic_order": "antiferromagnetic", "kind_of_order_is_decided_in_this_method": true, "net_moment_μB_per_formula_unit": 0.0, "dimensions_of_bonding": 3, "is_polar": false, "nearest_neighbours_Å": {"Sr–Al": 3.47, "Sr–In": 3.47, "Sr–Sr": 3.95}, "neighbours": {"Sr1": "12 Sr (4 at 4.03 and 8 at 4.45 Å) [cuboctahedron]", "Sr2": "2 In at 3.47 Å, 2 Al at 3.47 Å and 9 Sr (1 at 3.95, 4 at 4.03 and 4 at 4.45 Å)", "In": "8 Sr at 3.47 Å [cube]", "Al": "8 Sr at 3.47 Å [cube]"}, "energy_above_hull_meV_per_atom": null}, "notes_on_the_results": {"notes": ["The energy above the hull has no value, since the competing phases weren't searched for spins that no one atom holds, which could lower them too. Nor were the elements, so the formation energy, which such spins could change by much of its size, has no value either.", "The spin density's absolute value adds up to 2.82 μB per formula unit, and the moments within atomic spheres, without their signs, to 0.46. Before it's relaxed, this state lies 12.4 meV per atom below the one without spin. DFT often gives a metal weak moments that the real one lacks, so this one's may not be real."]}, "run_times": {"relaxation_and_ground_state": ["The learned potential PET-MAD, first guess at the structure, which DFT may not use (8 atoms): 10 s on 4 vCPUs (Intel Xeon).", "r²SCAN single point, 7 runs: from 8 s (8 atoms, 128 k-points, light settings) to 30 s (16 atoms, 50 k-points, spin-polarised, light settings) on 4 vCPUs (AMD EPYC), summing to 2.2 min.", "r²SCAN single point (16 atoms, 64 k-points, spin-polarised, light settings): 35 s on 16 vCPUs (AMD EPYC).", "r²SCAN relaxation, 2 runs (8 atoms): 10 s (147 k-points, 6 steps) and 11 s (243 k-points, 4 steps) on 16 vCPUs (AMD EPYC).", "r²SCAN single point, 14 runs: from 9 s (8 atoms, 72 k-points, light settings) to 3.7 min (16 atoms, 144 k-points, spin-polarised) on 4 vCPUs (Intel Xeon), summing to 18 min.", "r²SCAN relaxation, 2 runs (16 atoms, spin-polarised): 4.1 min (144 k-points, 3 steps) and 6.0 min (64 k-points, 5 steps) on 4 vCPUs (Intel Xeon).", "r²SCAN single point with band energies (16 atoms, 144 k-points, bands at 44 k-points, spin-polarised): 2.8 min on 4 vCPUs (Intel Xeon).", "Together these used 2.5 vCPU-hours."]}}